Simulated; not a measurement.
{"formula": "NaLiMgF4", "space_group": "Imma", "property": "effective masses", "method": {"name": "r²SCAN without spin–orbit coupling or phonons, as the bare bands' conductivity masses, averaged over each edge's carriers at 300 K", "program": "The DFT code and BoltzTraP2 26.3.1", "known_error": "We have no test on bands as narrow as its holes', whose masses depend strongly on the functional, and whose real carriers often hop as small polarons, while in our tests the electrons' masses of 12 semiconductors were 8% off HSE06's."}, "notes": ["A carrier's mass is the harmonic mean over directions.", "The distance to the next band is the least at one k-point, among the states within 0.1 eV of the edge.", "Coordinates of k are in the reciprocal axes of the conventional cell.", "The remaining notes are on the crystal's structure and ground state.", "The gap of a halide in r²SCAN is typically 25 to 35% too narrow, by our tests."], "structure": {"cell": {"a": 6.07, "b": 6.112, "c": 8.842}, "sites": [["Na", "4e", 0, 0.25, 0.636], ["Li", "4c", 0.25, 0.25, 0.25], ["Mg", "4a", 0, 0, 0], ["F", "8h", 0, 0.0308, 0.221], ["F", "8i", 0.2143, 0.25, 0.0057]], "relaxed_in": "r²SCAN", "starting_structure": "a calculated one from the Alexandria database"}, "values": {"electron_mass_mₑ": 0.64, "electron_masses_by_direction_mₑ": {"along b": 0.64, "along a": 0.64, "along c": 0.65}, "electron_density_of_states_mass_mₑ": 0.64, "effective_density_of_conduction_states_at_300_K_per_cm3": 1.3e+19, "conduction_bottom_at": "Γ", "distance_to_the_next_conduction_band_eV": 4.14, "hole_mass_mₑ": 7.3, "hole_masses_by_direction_mₑ": {"along b": 2.8, "along a": 34, "along c": 35}, "hole_density_of_states_mass_mₑ": 12, "effective_density_of_valence_states_at_300_K_per_cm3": 1e+21, "valence_top_at": "zone-boundary point k = (0, 0, 1)", "distance_to_the_next_valence_band_eV": 0.0}, "ground_state": {"method": "r²SCAN", "program": "dft", "energy_above_hull_meV_per_atom": 62, "magnetic_order": "none"}, "run_times": {"this_property": ["r²SCAN single point with band energies, 3 runs (14 atoms, 72 k-points): from 5 s (bands at 1 k-point) to 10 s (bands at 84 k-points) on 4 vCPUs (Intel Xeon), summing to 24 s.", "r²SCAN single point with band energies, 3 runs (14 atoms, 72 k-points): from 7 s (bands at 320 k-points) to 21 s (bands at 288 k-points) on 16 vCPUs, summing to 42 s.", "BoltzTraP2, band interpolation and Boltzmann transport (14 atoms, 8 bands, 390 irreducible k-points): 8 s on 4 vCPUs (AMD EPYC).", "Together these used 13 vCPU-minutes."]}}